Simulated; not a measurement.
{"material": "amorphous Al₇₀Si₁₉B₁₁ oxynitride with 36% N", "family": "silicate glasses and oxynitrides", "design": {"base": "Al", "second": "B", "second_percent": 11, "third": "Si", "third_percent": 19, "fourth": null, "fourth_percent": 0, "nitrogen": 36}, "nominal_atomic_percent": {"Al": 29.77, "B": 4.68, "N": 20.69, "O": 36.79, "Si": 8.08}, "method": "One cell of this glass, which learned potentials quenched from the melt and DFT then relaxed. One cell's values scatter about the glass's. Springs kept the hot anions from pairing. So fast a quench leaves more disorder than a real glass has, and the composition may really crystallise or unmix. VASP then calculated the cells in r²SCAN+rVV10 at one k-point, without spin. A cell counts as relaxed if no force is over 0.15 eV/Å. A learned potential proposes how the ions follow a strain or a field, and directions in which it slides are pinned. That can leave one cell's modulus a fifth too high. The moduli are Voigt's averages, an upper bound. Neighbours are counted within 1.32 times the cation's usual distance to its three nearest anions, and their means are over the cations. The mean bond length averages each kind of bond's median. The formation energy is from the elements' crystals and molecules, whose runs had their own cutoff and k-meshes, with no correction. The electrons' responses are plain r²SCAN's. The spectrum is of independent electrons on a finer mesh, with the empty bands raised by HSE06's shift. Tauc's line is fitted where α is 30,000 to 200,000 per cm, and no gap is given where it ends well below the cells' lowest transitions. The index is at 633 nm, from ε∞ in a finite field, with that spectrum's dispersion.", "check_against_measurements": {"summary": "Against measurements on dense films and bulk glasses of oxides and oxynitrides, this method's mean error, and its root-mean-square error in a change, were: density 1% low and 5% (45 cases); Young's modulus 18% low and 21% (29 cases); index 1% high and 3% (34 cases); dielectric constant κ 3% low and 37% (76 cases); Tauc gap 13% low and 23% (31 cases, and 1 with no value). Over amorphous materials of all sorts, they were 1% high and 2% for 50 bond lengths, and 1% high and 13% for 53 coordination numbers. No formation energy or thermal conductivity was compared.", "properties": {"density": {"bar": "met", "least_change_taken_as_resolved": "12%"}, "Young's modulus": {"bar": "missed, with an error in a change of 21% (23% among films), against a bar of 11% and 64% for predicting no change", "least_change_taken_as_resolved": "26%"}, "refractive index": {"bar": "missed, with an error in a change of 4.1% among films, against a bar of 3.5% and 19% for predicting no change", "least_change_taken_as_resolved": "7%"}, "dielectric constant κ": {"bar": "missed, with an error in a change of 37% (45% among films), against a bar of 15% and 90% for predicting no change", "least_change_taken_as_resolved": "57%"}, "Tauc gap": {"bar": "missed, with an error in a change of 23%, against a bar of 9% and 39% for predicting no change", "least_change_taken_as_resolved": "26%"}, "mean bond length": {"bar": "missed, with an error in a change of 2.7% among films, against a bar of 2% and 22% for predicting no change", "least_change_taken_as_resolved": "4%"}, "mean coordination number": {"bar": "missed, with an error in a change of 13% (15% among films), against a bar of 10% and 69% for predicting no change", "least_change_taken_as_resolved": "17%"}}}, "caution": "Some of these results are doubtful; see the notes after them.", "atoms_in_the_cell": {"Al": 30, "B": 5, "N": 21, "O": 37, "Si": 8}, "density_g_per_cm3": 2.999, "youngs_modulus_gpa": 181.066, "mean_coordination": 4.116, "mean_bond_length_angstrom": 1.781, "formation_energy_ev_per_atom": -2.381, "bulk_modulus_gpa": 139.425, "shear_modulus_gpa": 70.533, "failures": [], "structure_from_the_learned_potential": {"cubic_cell_side_angstrom": 10.311, "positions_angstrom": {"Al": [[3.371, 1.136, 7.656], [5.016, 9.888, 5.867], [8.843, 9.397, 1.217], [6.933, 7.607, 6.282], [4.622, 8.287, 0.406], [7.34, 2.803, 3.916], [5.335, 2.688, 6.142], [9.436, 5.113, 3.443], [1.929, 9.648, 5.145], [6.947, 4.812, 7.601], [1.88, 9.618, 1.491], [4.147, 4.004, 8.559], [9.642, 0.656, 4.293], [0.532, 5.274, 0.214], [6.22, 5.266, 4.522], [1.387, 4.627, 7.773], [1.765, 2.331, 9.935], [5.63, 5.322, 1.65], [6.264, 0.437, 1.995], [0.667, 1.724, 6.937], [4.146, 1.622, 0.721], [7.673, 1.566, 6.635], [2.805, 6.823, 9.419], [1.2, 2.502, 3.003], [3.766, 8.815, 7.88], [9.285, 6.487, 7.913], [6.119, 0.191, 9.245], [5.195, 7.725, 3.477], [9.26, 3.292, 8.801], [0.626, 8.474, 9.423]], "B": [[3.36, 6.31, 4.242], [7.855, 9.06, 3.827], [1.386, 6.625, 5.859], [8.93, 6.524, 1.243], [2.721, 6.902, 1.658]], "N": [[2.276, 9.944, 3.273], [0.646, 3.829, 9.295], [9.641, 5.469, 1.61], [3.339, 6.885, 2.938], [2.258, 5.703, 5.114], [4.536, 1.422, 2.673], [8.296, 7.592, 0.779], [2.321, 5.712, 0.751], [9.122, 9.253, 4.491], [9.323, 1.726, 7.737], [3.474, 3.143, 10.097], [1.112, 8.001, 5.571], [2.713, 8.053, 0.767], [2.684, 2.93, 4.11], [3.966, 2.769, 7.244], [3.262, 10.019, 6.458], [5.574, 3.43, 4.457], [4.22, 4.211, 2.195], [7.685, 9.743, 2.591], [5.968, 1.416, 0.294], [4.93, 9.313, 1.883]], "O": [[2.465, 0.825, 0.591], [4.338, 7.608, 9.039], [2.073, 8.214, 8.454], [0.295, 9.19, 0.782], [8.484, 0.191, 10.215], [9.87, 9.365, 8.363], [5.651, 4.776, 8.685], [6.702, 4.211, 0.973], [0.094, 6.702, 9.389], [1.591, 3.223, 1.437], [7.283, 2.077, 2.32], [6.904, 3.145, 6.896], [7.361, 0.266, 7.953], [8.765, 7.557, 6.529], [0.411, 3.95, 3.931], [5.984, 1.021, 5.911], [6.739, 5.839, 6.139], [6.289, 8.897, 9.927], [4.392, 0.086, 8.764], [4.606, 6.469, 4.849], [5.567, 8.573, 6.884], [9.56, 6.6, 4.241], [1.198, 3.439, 6.411], [5.71, 6.727, 0.544], [6.889, 8.253, 4.511], [8.346, 1.736, 4.958], [4.661, 9.318, 4.288], [0.602, 5.999, 6.902], [0.71, 0.698, 5.514], [7.907, 4.442, 3.964], [10.273, 1.353, 2.853], [2.878, 5.329, 8.353], [1.732, 1.412, 8.335], [8.709, 4.77, 7.98], [8.376, 2.764, 10.146], [6.2, 6.24, 3.018], [7.533, 6.906, 8.579]], "Si": [[1.763, 4.071, 4.939], [8.895, 0.288, 8.664], [2.969, 4.151, 1.094], [6.977, 7.417, 10.006], [3.929, 10.124, 3.035], [4.251, 2.999, 3.41], [9.764, 7.881, 5.185], [7.099, 2.693, 0.77]]}}, "structure_relaxed_by_dft": {"cubic_cell_side_angstrom": 10.301, "positions_angstrom": {"Al": [[3.371, 1.13, 7.661], [5.016, 9.876, 5.863], [8.831, 9.381, 1.208], [6.922, 7.599, 6.289], [4.611, 8.284, 0.402], [7.336, 2.803, 3.921], [5.337, 2.685, 6.138], [9.426, 5.12, 3.449], [1.932, 9.642, 5.142], [6.944, 4.817, 7.599], [1.861, 9.626, 1.491], [4.139, 4.003, 8.537], [9.634, 0.666, 4.284], [0.542, 5.265, 0.22], [6.213, 5.27, 4.523], [1.378, 4.63, 7.756], [1.757, 2.331, 9.927], [5.639, 5.31, 1.647], [6.257, 0.433, 1.998], [0.673, 1.722, 6.928], [4.145, 1.614, 0.705], [7.668, 1.566, 6.625], [2.796, 6.814, 9.401], [1.187, 2.514, 2.994], [3.767, 8.798, 7.868], [9.28, 6.481, 7.907], [6.131, 0.183, 9.237], [5.196, 7.721, 3.475], [9.252, 3.29, 8.8], [0.64, 8.464, 9.407]], "B": [[3.352, 6.3, 4.235], [7.84, 9.053, 3.826], [1.38, 6.622, 5.853], [8.924, 6.516, 1.244], [2.721, 6.91, 1.655]], "N": [[2.269, 9.94, 3.27], [0.652, 3.826, 9.284], [9.647, 5.468, 1.617], [3.32, 6.886, 2.943], [2.253, 5.698, 5.115], [4.537, 1.417, 2.663], [8.278, 7.578, 0.778], [2.34, 5.709, 0.733], [9.101, 9.261, 4.504], [9.315, 1.728, 7.732], [3.475, 3.137, 10.077], [1.112, 7.998, 5.557], [2.699, 8.061, 0.758], [2.68, 2.922, 4.099], [3.956, 2.765, 7.225], [3.262, 10.013, 6.458], [5.569, 3.431, 4.452], [4.222, 4.21, 2.191], [7.673, 9.719, 2.582], [5.972, 1.421, 0.29], [4.926, 9.292, 1.895]], "O": [[2.464, 0.826, 0.587], [4.334, 7.596, 9.034], [2.078, 8.204, 8.423], [0.286, 9.182, 0.772], [8.45, 0.17, 10.188], [9.872, 9.356, 8.347], [5.647, 4.763, 8.686], [6.722, 4.207, 0.975], [0.102, 6.692, 9.382], [1.599, 3.227, 1.434], [7.28, 2.07, 2.328], [6.901, 3.145, 6.896], [7.355, 0.261, 7.927], [8.749, 7.559, 6.537], [0.409, 3.956, 3.929], [5.982, 1.021, 5.893], [6.737, 5.832, 6.138], [6.279, 8.883, 9.922], [4.394, 0.084, 8.765], [4.607, 6.443, 4.842], [5.554, 8.562, 6.886], [9.54, 6.611, 4.242], [1.186, 3.435, 6.406], [5.686, 6.713, 0.547], [6.869, 8.24, 4.519], [8.343, 1.738, 4.955], [4.639, 9.303, 4.293], [0.582, 5.995, 6.895], [0.711, 0.701, 5.506], [7.899, 4.442, 3.967], [10.251, 1.362, 2.837], [2.874, 5.327, 8.327], [1.731, 1.412, 8.331], [8.701, 4.763, 7.98], [8.404, 2.746, 10.162], [6.202, 6.236, 3.011], [7.518, 6.883, 8.572]], "Si": [[1.762, 4.063, 4.936], [8.89, 0.285, 8.643], [2.981, 4.149, 1.082], [6.957, 7.397, 10.001], [3.922, 10.113, 3.035], [4.249, 2.995, 3.404], [9.748, 7.89, 5.193], [7.107, 2.682, 0.777]]}}, "notes_on_the_results": {"known_limit": "Over the 6 cells of amorphous Al₇₀Si₁₉B₁₁ oxynitride with 36% N, 3 of the 29 B atoms have only two neighbours. The learned potential's fast quench often leaves such atoms, so boron's coordination here, and the properties that depend on it, needn't be a real glass's."}, "run_times": ["melt and quench on the learned potential PET-MAD-S 1.6 (with VASP's single points, to correct its pressure), 6 runs (99 to 101 atoms): 7,974 to 8,262 s each on 4 vCPUs (AMD EPYC).", "r²SCAN+rVV10 relaxation in VASP, 6 runs (99 to 101 atoms): 213 to 530 s each on 16 vCPUs (AMD EPYC, Intel Xeon).", "r²SCAN response to a field in VASP, 4 runs (99 to 101 atoms): 694 to 1,740 s each on 16 vCPUs (AMD EPYC, Intel Xeon).", "r²SCAN+rVV10 force constants in VASP, 4 runs (99 to 101 atoms): 460 to 544 s each on 16 vCPUs (AMD EPYC).", "r²SCAN+rVV10 elastic constants in VASP, 6 runs (99 to 101 atoms): 556 to 1,551 s each on 16 vCPUs (AMD EPYC).", "HSE06 levels in VASP, 4 runs (99 to 101 atoms): 102 to 287 s each on 16 vCPUs (AMD EPYC).", "r²SCAN optical spectrum in VASP, 4 runs (99 to 101 atoms): 373 to 823 s each on 16 vCPUs (AMD EPYC)."]}